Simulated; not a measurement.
{"material": "amorphous Hf₄₆Si₃₉La₁₅ oxide", "nominal_atomic_percent": {"Hf": 15.73, "La": 5.13, "O": 65.81, "Si": 13.33}, "how_its_cells_were_made": "The learned potential PET-MAD-S 1.6 cooled 6 melts of about 100 atoms (starting temperature 4100 to 4500 K) at 91 to 99 K/ps, with its pressure corrected to DFT's, to 45% of their starting temperature, and then to 300 K in a few ps. VASP, in r²SCAN+rVV10 without spin, then relaxed each glass's atoms and volume at 0 K. Springs kept the hot anions from pairing. So fast a quench leaves more disorder than a real glass has, and the composition may really crystallise or unmix.", "cell": "Number 1 of 6. One cell's values scatter about the glass's.", "atoms_in_the_cell": {"Hf": 16, "La": 6, "O": 67, "Si": 13}, "structure": {"method": "A learned potential's quench, last relaxed in r²SCAN+rVV10 by our DFT code.", "cubic_cell_side_angstrom": 11.119, "positions_angstrom": {"Hf": [[9.16, 10.18, 1.45], [0.44, 8.27, 10.24], [5.86, 2.13, 8.65], [1.12, 8.9, 6.8], [3.13, 0.81, 7.83], [6.98, 6.92, 1.59], [6.61, 11.09, 11.05], [8.8, 9.71, 8.9], [3.32, 10.2, 5.05], [4.1, 7.56, 3.07], [1.07, 6.71, 2.24], [6.71, 9.42, 3.54], [4.16, 8.18, 10.56], [8.6, 1.41, 7.46], [4.94, 2.65, 5.23], [6.39, 10.49, 6.96]], "La": [[10.84, 0.88, 4.7], [10.66, 3.46, 9.19], [7.33, 3.77, 0.12], [8.86, 6.62, 6.24], [3.82, 4.91, 8.52], [1.74, 10.58, 1.65]], "O": [[1.39, 0.84, 8.9], [3.22, 1.07, 1.33], [0.31, 3.04, 4.6], [3.82, 1.02, 5.9], [3.95, 6.4, 4.67], [7.34, 6.78, 10.73], [9.53, 7.68, 9.41], [6.06, 1.88, 10.68], [7.95, 5.92, 8.31], [10.64, 1.82, 7.35], [8.98, 4.61, 4.31], [6.98, 10.67, 1.95], [5.73, 5.18, 1.33], [1.45, 4.81, 8.81], [8.17, 8.48, 2.03], [2.24, 8.3, 2.39], [2.75, 10.05, 7.15], [0.39, 10.82, 6.61], [0.54, 6.76, 0.4], [8.31, 8.28, 4.62], [7.24, 0.14, 8.95], [8.03, 2.78, 8.78], [3.84, 2.57, 8.58], [10.99, 4.74, 2.54], [6.12, 4.42, 9.23], [10.62, 7.43, 3.26], [8.5, 10.52, 6.95], [8.83, 2.15, 5.48], [1.91, 3.08, 2.5], [7.07, 8.58, 7.96], [2.21, 5.94, 6.6], [10.67, 0.78, 2.08], [4.55, 9.5, 3.57], [1.64, 5.3, 4.1], [9.75, 0.47, 9.04], [6.13, 7.42, 3.4], [8.62, 1.02, 0.62], [5.14, 9.86, 10.68], [5.15, 8.87, 6.42], [10.82, 9.54, 0.49], [3.43, 3.94, 5.58], [3.8, 3.59, 0.85], [7.89, 4.42, 6.5], [9.26, 5.05, 10.3], [3.85, 5.95, 10.66], [11.02, 9.66, 8.64], [5.6, 3.74, 7.06], [10.71, 2.67, 0.13], [6.56, 1.47, 6.78], [5.95, 6.25, 7.01], [6.65, 3.31, 4.41], [9.9, 9.99, 3.49], [8.4, 5.46, 1.9], [4.9, 0.21, 8.32], [3.14, 5.89, 2.04], [1.1, 7.41, 8.3], [6.53, 10.68, 5.0], [8.18, 9.75, 10.78], [9.09, 2.99, 2.19], [2.21, 8.57, 5.19], [10.58, 8.35, 5.69], [2.31, 8.89, 10.62], [4.59, 7.58, 8.69], [1.91, 11.05, 3.97], [4.33, 2.48, 3.33], [5.03, 7.74, 1.2], [10.66, 5.51, 7.17]], "Si": [[3.38, 2.5, 2.02], [8.56, 6.39, 9.76], [5.67, 7.79, 7.51], [0.05, 0.31, 8.15], [8.04, 3.51, 5.14], [9.87, 1.88, 1.21], [6.73, 4.85, 7.68], [9.36, 4.51, 2.72], [2.87, 5.39, 5.21], [4.13, 5.17, 0.94], [0.98, 3.9, 3.5], [9.87, 8.54, 4.19], [0.99, 5.88, 7.7]]}}, "density": {"method": "The volume that VASP's r²SCAN+rVV10 gave after the learned potential's quench.", "known_error": "It was 4% from the measured density (root mean square) in 45 oxide glasses and dense films.", "g_per_cm3": 6.19}, "thermal_conductivity": {"method": "Calculated by the harmonic theory of Allen and Feldman, in r²SCAN+rVV10 without spin, by our plane-wave PAW DFT code. That relaxed the cell's atoms again at its volume, to 0.003 eV/Å, and found its force constants by perturbation theory, at 500 eV and Γ. They were interpolated to 4×4×4 wavevectors, with the long-ranged forces of the Born charges. A mode's diffusivity sums its couplings to the others by the heat flux, and we gave that sum's delta function a Gaussian's standard deviation of 1.2 meV, which is four spacings of the lower half of the modes. The modes have Bose–Einstein statistics, and the structure is frozen at every temperature. Anharmonicity, the long free paths of sound waves, any electrons' heat and a film's interfaces are left out.", "known_error": "It usually reads low, and it failed its check on films. For about 55 bulk oxide glasses at room temperature, it gave a median 0.8 of the measured value, and 0.65 to 1.1 for eight in ten. About a quarter of those were measured as diffusivities, which we multiplied by our own heat capacities. For 19 oxide and nitride films the median was 0.8 too, but that range was 0.5 to 1.6, and it predicted the changes between one laboratory's films no better than assuming none. In–Zn and In–Ga–Zn oxides read 0.45 to 0.75, and no oxide of Hf or Zr could be checked. Other temperatures are nearly unchecked, and the cold values can be much lower still, as Si₃N₄'s was at 100 K.", "at_300_k_w_per_m_k": 0.612, "along_x_y_and_z_at_300_k_w_per_m_k": [0.604, 0.648, 0.584], "by_temperature_w_per_m_k": {"100 K": 0.31, "150 K": 0.421, "200 K": 0.505, "250 K": 0.566, "300 K": 0.612, "400 K": 0.671, "500 K": 0.706, "600 K": 0.727}}, "dielectric_response": {"method": "Perturbation theory in r²SCAN+rVV10 by our DFT code, on a shifted 2×2×2 mesh, with the ions' part from the harmonic modes at Γ. One soft mode can dominate that part in a cell.", "known_error": "These weren't themselves checked against measurements. In 356 oxide cells both constants were a median 2% above those of a method in VASP, whose static constant erred by about 25% against measured oxides. That one was 1.6 to 1.8 times too high for five of nine films with much La or Zr, and only 0.4 to 0.6 of the four highest measured constants, those of Nb₂O₅, SrTa₂O₆, LaLuO₃ and a bismuth borate.", "electronic_dielectric_constant": 3.45, "static_dielectric_constant": 13.1, "mean_born_charges_e": {"Hf": 4.62, "La": 4.17, "O": -2.15, "Si": 3.46}}, "run_times": ["r²SCAN+rVV10 relaxation, perturbation theory with a field and Allen–Feldman sums in our DFT code (102 atoms): 934 s on 16 vCPUs (AMD EPYC)."]}